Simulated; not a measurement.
{"formula": "Ba2LuRuO6", "space_group": "Fm-3m", "property": "dielectric response", "method": {"name": "r²SCAN finite displacements for the vibrations and the Born charges, by forces and Berry phases, and HSE06 perturbation theory for the electronic permittivity, at 0 K, in its magnetic order and averaged over that order's domains", "program": "dft", "known_error": "In our tests of this method on magnetic insulators in which HSE06 gave a value, most of them with a U, the electronic permittivity was typically 5% from the measured one (12 crystals, whose mean errors reached 10%), and the static one typically 7% (15, many measured at room temperature, whose mean errors reached 21%), but no tested crystal had a moment on a 4d or 5d metal."}, "notes": ["Perturbation theory here doesn't take r²SCAN with spin, so the electronic permittivity is HSE06's, on the same structure.", "The indices and the reflectance, at normal incidence, hold well below the gap and above the vibrations, and the polarisability is by Clausius and Mossotti's relation.", "Tensors have x along a and y in the plane of a and b, and a Born tensor is that of the atom at its site's listed position, with a row for each direction of the field.", "The listed frequencies are harmonic, at Γ and transverse, with each degenerate set given once. Stability away from Γ wasn't calculated.", "The remaining notes are on the crystal's structure and ground state.", "r²SCAN can choose the wrong magnetic order, or give one to a crystal that really has none."], "caution": "Some of these results are doubtful; see the notes after them.", "values": {"static_permittivity": 25.0, "electronic_permittivity": 5.12, "ionic_permittivity": 19.9, "refractive_index": 2.26, "principal_refractive_indices": [2.264, 2.264, 2.264], "birefringence": 0.0, "reflectance_below_the_gap": 0.15, "electronic_polarisability_Å3_per_formula_unit": 19.6, "static_permittivity_tensor": [[25.0, 0, 0], [0, 25.0, 0], [0, 0, 25.0]], "electronic_permittivity_tensor": [[5.12, 0, 0], [0, 5.12, 0], [0, 0, 5.12]], "born_charges_e": [{"site": "Ba", "mean": 2.75}, {"site": "Lu", "mean": 5.44}, {"site": "Ru", "mean": 6.03}, {"site": "O", "mean": -2.83, "tensor": [[-4.83, 0, 0], [0, -1.82, 0], [0, 0, -1.82]]}], "infrared_active_frequencies_cm-1": [117, 187, 349, 533], "permittivity_that_each_adds": [4.35, 9.99, 2.83, 2.71], "other_optical_frequencies_cm-1": [96, 110, 265, 372, 559, 763], "highest_polar_longitudinal_frequency_cm-1": 715}, "structure": {"cell": {"a": 8.281}, "sites": [["Ba", "8c", 0.25, 0.25, 0.25], ["Lu", "4a", 0, 0, 0], ["Ru", "4b", 0.5, 0.5, 0.5], ["O", "24e", 0.2633, 0, 0]], "relaxed_in": "r²SCAN", "starting_structure": "a measured one from the Crystallography Open Database"}, "ground_state": {"method": "r²SCAN", "program": "dft", "energy_above_hull_meV_per_atom": 0, "magnetic_order": "antiferromagnetic"}, "notes_on_the_results": {"notes": ["Of the 19.9 that the ions add to the mean permittivity, 9.99 comes from the vibration at 187 cm⁻¹ (kinetic energy 50% Lu, 37% O and 14% Ru), 4.35 from that at 117 cm⁻¹ (57% Ba, 22% Lu, 11% O and 10% Ru) and 2.83 from that at 349 cm⁻¹ (54% Ru and 44% O). The polar vibrations' mean frequency, weighted by what each adds and taken over inverse squares, is 176 cm⁻¹.", "The lowest optical vibration's kinetic energy is 100% O, and the highest one's 100% O.", "Where the gap without exact exchange is narrow or closed, as it is here, HSE06's electronic permittivity can be far off.", "Whether it has a gap depends on its magnetic state, since it is a metal in at least one other that was tried.", "The structure's symmetry forbids piezoelectricity.", "For comparison, the crystal was relaxed again and calculated wholly in PBEsol, with a U of 3.5 eV on Ru. Its volume there is 1.9% smaller. Its gap on the k-mesh is then 0.93 eV. That gives a mean electronic permittivity of 6.58 and a static one of 27.6, with the lowest vibration at 68 cm⁻¹. That relaxation, and any run in PBEsol with phonons or Berry phases, count in this record's times, but not in its values.", "The remaining notes are on the crystal's structure and ground state.", "Without a U, the gap in r²SCAN of a compound with moments on an open d shell can be several times too narrow.", "The ground state leaves out spin–orbit coupling, which is strong on Ru, and can change or remove the moments, and with them the order and any gap."]}, "run_times": {"this_property": ["r²SCAN finite-difference Γ-point phonons with their ground state (20 atoms, 96 k-points, spin-polarised): 2.7 min on 16 vCPUs (AMD EPYC).", "r²SCAN single point with Berry-phase polarisation, 13 runs (20 atoms, 245 k-points, spin-polarised): 19 to 82 s each on 16 vCPUs, summing to 7.8 min.", "HSE06 single point (20 atoms, 36 k-points, spin-polarised): 26 s on 16 vCPUs (AMD EPYC).", "HSE06 DFPT permittivity and Born charges with their ground state (20 atoms, 36 k-points, further k-points of its own for the field's response, spin-polarised): 4.7 min on 32 vCPUs (AMD EPYC).", "PBEsol+U single point, 2 runs (20 atoms, spin-polarised): 13 s (36 k-points) and 32 s (150 k-points) on 4 vCPUs (AMD EPYC).", "PBEsol+U single point (20 atoms, 256 k-points, spin-polarised): 14 s on 16 vCPUs (AMD EPYC).", "PBEsol+U relaxation (20 atoms, 64 k-points, spin-polarised, 5 steps): 11 s on 16 vCPUs (AMD EPYC).", "PBEsol+U single point with band energies (20 atoms, 150 k-points, bands at 68 k-points, spin-polarised): 20 s on 16 vCPUs (AMD EPYC).", "PBEsol+U single point with band energies (20 atoms, 150 k-points, bands at 12 k-points, spin-polarised): 33 s on 4 vCPUs (AMD EPYC).", "PBEsol+U DFPT Γ-point phonons, permittivity and Born charges with their ground state (20 atoms, 96 k-points, further k-points of its own for the field's response, spin-polarised): 2.2 min on 16 vCPUs (AMD EPYC).", "Together these used 6.3 vCPU-hours."]}}